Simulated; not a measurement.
{"formula": "KLi4NbO5", "space_group": "P-1", "property": "point defect", "of": {"defect": "Mg on Li's site", "site": ["Li", "2i", 0.1603, -0.0018, 0.3788]}, "method": {"name": "DD-RSH-CAM supercell at one k-point, with the atoms held where r²SCAN left them after a search in PBEsol, and corrected for its size", "program": "VASP 6.6.1, with our DFT code for the band gap and the permittivities, and pydefect 0.10.1 for the correction", "known_error": "Seventeen donors' levels were 0.19 eV from measured ones on average, but the six deeper than 0.1 eV were 0.4 off and the worst 1.7."}, "notes": ["VASP then ran DD-RSH-CAM on three of the defect's structures and on the perfect cell, with the atoms held. Those are the states that were stable in r²SCAN or might become so, and the hybrid hasn't tested any other charge. The valence-band top is the perfect cell's highest level, moved by r²SCAN's step from its k-point to the true top, and the gap of 7.6 eV is DD-RSH-CAM's by our DFT code. DD-RSH-CAM's share of exact exchange falls from 100% at short range to 31% at long range, which is the inverse of the crystal's electronic permittivity, and is half way between at 0.3 Å. Where a band edge is made of d levels whose shell isn't full, DD-RSH-CAM's gap can be far too wide: by 1 to 3 eV in the monoxides from MnO to NiO (Liu et al., 2020, J. Phys.: Condens. Matter 32, 015502). In our tests it is 0.7 eV too wide in TiO₂, whose shell is empty, and in LiCoO₂, whose cobalt has no moment, it is 6.5 eV where HSE06 gives 4.2.", "Only the nearest neighbours are listed, so longer bonds may be left out.", "The remaining notes are on the crystal's structure and ground state.", "In a wide-gap oxide of Ti, V, Nb, Ta, Mo or W, the gap in r²SCAN is typically 0 to 15% below the measured edge of absorption, by our tests."], "caution": "Some of these results are doubtful; see the notes after them.", "values": {"host_band_gap_eV": 7.6, "stable_charges": [1, 0], "transition_levels": [{"charges": "+1/0", "above_valence_band_eV": 5.94, "below_conduction_band_eV": 1.66}]}, "structure": {"cell": {"a": 5.774, "b": 5.886, "c": 8.212, "alpha": 88.22, "beta": 79.08, "gamma": 60.74}, "sites": [["K", "2i", 0.1139, 0.237, 0.0829], ["Li", "2i", 0.0952, 0.6107, 0.4159], ["Li", "2i", 0.1603, -0.0018, 0.3788], ["Li", "2i", 0.3859, 0.6637, 0.1142], ["Li", "2i", 0.4079, 0.3956, 0.602], ["Nb", "2i", 0.3558, 0.9396, 0.6988], ["O", "2i", 0.0221, 0.8158, 0.2257], ["O", "2i", 0.2408, 0.7562, 0.553], ["O", "2i", 0.2799, 0.2351, 0.4659], ["O", "2i", 0.424, 0.7125, 0.869], ["O", "2i", 0.474, 0.1649, 0.7785]], "relaxed_in": "r²SCAN", "starting_structure": "a calculated one from the Materials Project"}, "ground_state": {"method": "r²SCAN", "program": "our DFT code", "energy_above_hull_meV_per_atom": 0, "magnetic_order": "none"}, "notes_on_the_results": {"notes": ["Charges from +1 to −1 were calculated, in a supercell of 88 atoms whose images lie 10.3 Å apart. There, at one mean-value k-point, away from Γ, VASP relaxed twelve defect structures with PBEsol, and then, with r²SCAN, the best at each charge that the defect held. A relaxation stops, often at its first step in the second functional, once it is predicted to gain under 4 meV more in the first or 8 meV in the second, and that gain is counted. One that runs out of steps may have up to 50 meV left. The size correction (after Kumagai and Oba) uses a static permittivity of 9.7 to 13.5 by axis. Of three sites it is on the one that is lowest at a charge of +1, by 0.02 and 0.06 eV in PBEsol. Its other charges were started only there, and on another site its levels may differ. Of the four sites that Li has, only three were calculated.", "As the Fermi level rises through the gap, the defect's charge goes from +1 to 0. (+1/0) lies 5.94 eV above the valence-band top and 1.66 eV below the conduction-band bottom. No negative state was found to be stable in the gap (though the crossing (0/−1) lies only 0.14 eV inside the conduction band).", "Counting from the valence-band top, the study from r²SCAN's energies, in HSE06's gap of 5.6 eV, has (+1/0) at 4.66 eV. That puts (+1/0) 0.94 eV below HSE06's conduction-band bottom.", "At a charge of +1, it has 5 O at 1.96 to 2.03 Å, where Li had 5 O at 1.94 to 2.16 Å. At a charge of 0, with one unpaired electron and 86% of the atoms' spin on one Nb, it has 5 O at 1.96 to 2.03 Å, where Li had 5 O at 1.94 to 2.16 Å.", "At a charge of 0, DD-RSH-CAM leaves a force of 1.7 eV/Å, net of any in the perfect cell, on an atom, so that state might gain up to some tenths of an eV by relaxing.", "At a charge of −1 the extra electrons spread widely from each of the search's usual starting structures that settled in PBEsol, whose conduction band lies too low. So four distorted starting structures were relaxed again at a k-point where that band lies 0.07 eV higher. None gave a settled structure with those electrons localised in the gap. A DX centre isn't ruled out."]}, "run_times": {"this_property": ["Our DFT code, r²SCAN DFPT permittivity and Born charges with their ground state (22 atoms, 48 k-points, further k-points of its own for the field's response): 16 s on 16 vCPUs (AMD EPYC).", "Our DFT code, RPA@r²SCAN dielectric matrix at one q-point with its ground state (22 atoms, 4 k-points, 995 empty bands, 150 eV screening cutoff): 30 s on 16 vCPUs (AMD EPYC).", "Our DFT code, DD-RSH-CAM single point (22 atoms, 24 k-points): 67 s on 16 vCPUs (AMD EPYC).", "Our DFT code, DD-RSH-CAM's screened stand-in single point with band energies (22 atoms, 24 k-points, bands at 5 k-points): 1.8 min on 16 vCPUs (AMD EPYC).", "Our DFT code, r²SCAN single point (22 atoms, 48 k-points): 10 s on 4 vCPUs (AMD EPYC).", "Our DFT code, HSE06 single point with band energies (22 atoms, 24 k-points, bands at 5 k-points): 2.1 min on 16 vCPUs (AMD EPYC).", "Our DFT code, r²SCAN single point with band energies (22 atoms, 75 k-points, bands at 4 k-points): 7 s on 16 vCPUs (AMD EPYC).", "Our DFT code, r²SCAN DFPT Γ-point phonons, permittivity and Born charges with their ground state (22 atoms, 48 k-points, further k-points of its own for the field's response): 42 s on 16 vCPUs (AMD EPYC).", "pydefect, finite-size charge corrections, 14 runs: 2 to 3 s each on 4 vCPUs, summing to 29 s.", "Its runs, timed or not, include those on the perfect crystal, and the semilocal search for the defect's structures."]}}